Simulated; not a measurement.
{"formula": "MgPd5Ga2", "space_group": "I4/mmm", "property": "electric field gradients and quadrupole couplings", "method": {"name": "r²SCAN", "program": "our DFT code", "known_error": "In our tests on 74 crystals, 83 quadrupole couplings of various elements lay typically 10% from the measured ones, and within 25% four times in five, though small ones can be far off."}, "notes": ["The gradients are for atoms at rest. Vzz is the tensor's principal value of largest size. A coupling is the size of eQVzz/h, for the isotope's tabulated quadrupole moment Q (Stone, IAEA, INDC(NDS)-0833, 2021). A site's number counts its element's sites in the structure's order."], "caution": "Some of these results are doubtful; see the notes after them.", "structure": {"cell": {"a": 5.713, "c": 7.252}, "sites": [["Mg", "2a", 0, 0, 0], ["Pd", "2b", 0, 0, 0.5], ["Pd", "8f", 0.25, 0.25, 0.25], ["Ga", "4c", 0, 0.5, 0]], "relaxed_in": "r²SCAN", "starting_structure": "a calculated one from the Alexandria database"}, "values": {"sites": {"Mg": {"Vzz_1e21_V_per_m2": -1.03, "asymmetry": 0.0, "isotope": "25Mg", "quadrupole_coupling_size_MHz": 4.95, "highest_NQR_line_MHz": 1.48}, "Pd1": {"Vzz_1e21_V_per_m2": -6.38, "asymmetry": 0.0, "isotope": "105Pd", "quadrupole_coupling_size_MHz": 102, "highest_NQR_line_MHz": 30.5}, "Pd2": {"Vzz_1e21_V_per_m2": -8.48, "asymmetry": 0.75, "isotope": "105Pd", "quadrupole_coupling_size_MHz": 135, "highest_NQR_line_MHz": 37.3}, "Ga": {"Vzz_1e21_V_per_m2": -0.14, "asymmetry": 0.28, "Vzz_axis": "along c", "isotope": "69Ga", "quadrupole_coupling_size_MHz": 0.583, "highest_NQR_line_MHz": 0.295}}}, "ground_state": {"method": "r²SCAN", "program": "our DFT code", "energy_above_hull_meV_per_atom": 77, "magnetic_order": "none"}, "notes_on_the_results": {"notes": ["At Ga, a coarser mesh of k-points changes the gradient by 14%.", "By Löwdin's projections, Ga's p orbital along the axis of Vzz holds 0.72 electrons, and the two across it 0.77 each on average. These counts move charge from anions to cations, so they compare only between sites with like neighbours, and to about 0.03 electron. In our tests an imbalance of under 0.2 electron followed the gradient poorly.", "The gradient at Pd1 and Pd2 is what is left of large parts that cancel. In our repeats of gradients over 0.3 × 10²¹ V/m² that passed our other checks, our DFT code's and VASP's sizes differed by over a quarter at 3 of 36 sites of Pd and 12 of 55 of Pt.", "At Mg, Pd1 and Pd2, a coarser mesh of k-points may change the gradient by up to a quarter, or by 0.04 × 10²¹ V/m² where it is small."]}, "run_times": {"this_property": ["Our DFT code, r²SCAN single point with electric field gradients (8 atoms, 15×15×15 k-mesh): 13 s on 16 vCPUs (AMD EPYC).", "Our DFT code, r²SCAN single point with electric field gradients (8 atoms, 1,536 k-points): 19 s on 4 vCPUs (AMD EPYC).", "Our DFT code, r²SCAN single point (8 atoms, 9×9×9 k-mesh): 12 s on 4 vCPUs (AMD EPYC).", "Together these used 5.5 vCPU-minutes."]}}